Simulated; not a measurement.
{"formula": "La4Zn3Sb8", "space_group": "I-42m", "property": "optical response and colour of a metal", "method": {"name": "r²SCAN+rVV10", "program": "dft", "known_error": "In our tests on 21 metals, its reflectance near 633 nm missed the measured one by 4 percentage points in the median, but by 19 to 28 in copper, TiN and AuAl₂, and in an earlier test by 38 in VN."}, "notes": ["The spectrum is that of independent particles, without local fields or spin–orbit coupling. The free electrons' damping isn't calculated, but taken as 0.1 eV. The transitions between bands are smeared by 0.1 eV, and their lifetimes, which would smooth peaks and dips, are left out.", "A reflectance is a flat surface's at normal incidence, and the colour is that of its mirror reflection in daylight. They and ε are means over polarisations. The film is free-standing and has that mean ε, and the sunlight is AM1.5G. The sphere is far smaller than the wavelength, and a value for a range is a mean over photon energy. The dip is the lowest clear local minimum from 390 to 750 nm, and its place is only rough.", "r²SCAN+rVV10 misplaces the f levels of La, so the transitions from or to them are unreliable.", "The lowest plasmon is taken as the first energy at which ε₁ rises through zero with an ε₂ under 2, or under 5 if that zero is sharp. The strongest peak of energy loss can lie far higher. Over 8 eV ε₁ often grazes zero, so the plasmon can be many eV wide, and another zero could have counted. Its energy hasn't been tested against measurement."], "structure": {"cell": {"a": 6.244, "c": 20.995}, "sites": [["La", "8i", 0.2468, 0.2468, 0.1308], ["Zn", "2a", 0, 0, 0], ["Zn", "4c", 0, 0.5, 0], ["Sb", "4d", 0, 0.5, 0.25], ["Sb", "4e", 0, 0, 0.2507], ["Sb", "8i", 0.2467, 0.2467, 0.4245]], "relaxed_in": "r²SCAN+rVV10", "starting_structure": "a calculated one, made by putting other elements into a structure from the Materials Project or the Crystallography Open Database and relaxing it with the learned potential PET-OMat"}, "values": {"unscreened_plasma_energy_of_free_electrons_eV": 4.24, "least_unscreened_plasma_energy_over_polarisations_eV": 1.46, "polarisation_of_plasmon_and_onset": "across c", "lowest_plasmon_eV": 14.11, "interband_onset_eV": null, "reflectance_percent": {"450 nm": 47, "550 nm": 46, "633 nm": 41, "650 nm": 41}, "permittivity_at_633_nm": {"ε1": 11, "ε2": 12}, "dip_in_reflectance": {"wavelength_nm": 630, "reflectance_percent": 41}, "interband_ε2": {"0.5 eV": 18, "0.75 eV": 12, "1 eV": 12, "1.25 eV": 11, "1.5 eV": 11, "2 eV": 12, "3 eV": 18, "5 eV": 8.9}, "colour_CIELAB": {"L*": 73, "a*": -4, "b*": -2, "C*": 4}, "sunlight_absorbed_by_an_opaque_piece_percent": 51, "daylight_through_a_10_nm_film_percent": 26, "width_of_hyperbolic_range_eV": 0.42, "absorption_of_a_small_sphere_in_water_um2_per_um3": {"400 to 700 nm": 10, "700 to 1350 nm": 6.9}, "mean_interband_ε2_from_800_to_2500_nm": 12}, "ground_state": {"method": "r²SCAN+rVV10", "program": "dft", "energy_above_hull_meV_per_atom": 0, "magnetic_order": "none"}, "notes_on_the_results": {"notes": ["The free electrons' plasma energy is 4.24 eV (5.1 across c and 1.5 along c). The plasmon is given for light polarised across c, where the crystal conducts best. That polarisation's ε₁ first rises through zero at 1.36 eV, but with an ε₂ of 13 that is too damped to count as a plasmon. The lowest zero that is sharp, or has little loss, is the plasmon at 14.11 eV.", "Up to 8 eV, the mean ε₂ of the transitions between bands has a local peak of 21 at 3.3 eV. For light polarised across c, the ε₂ of the transitions between bands is already over 1 at 0.3 eV, the lowest energy that is looked at, so no onset is given. A clear window, in which it stays under 1 just above the plasmon, is looked for only where the plasmon lies under 5 eV.", "At 633 nm, depending on the polarisation, it reflects 39% across c and 44% along c, a contrast of 5 points.", "Between 0.5 and 5 eV, a small sphere of it in water absorbs with its most prominent peak at 1.76 eV, where its cross-section for each volume is 8.5 μm² per μm³ and ε is 4.3 + 12i for the polarisation that absorbs most. By 5 eV that cross-section has risen further, to 59. The sphere's plasmon needs ε₁ near −3.5 and a small ε₂.", "From 0.47 eV to 0.89 eV the crystal is hyperbolic: ε₁ is negative for one polarisation and positive for another, and in both larger in size than ε₂. The loss matters least at 0.63 eV, where ε is −50 + 27i across c and 14 + 7.5i along c. Its lower end is set by the positive ε₁, and just beyond it ε is 8.7 + 9.4i along c. Its upper end is set by the negative ε₁, and just beyond it ε is −16 + 16i across c."]}, "run_times": {"this_property": ["r²SCAN+rVV10 single point with independent-particle optics (15 atoms, 147 k-points, 263 bands, k·p interpolation between the k-points): 4.9 min on 4 vCPUs (AMD EPYC)."]}}